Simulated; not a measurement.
{"formula": "V6C5", "space_group": "P3_112", "property": "electric field gradients and quadrupole couplings", "method": {"name": "r²SCAN", "program": "dft", "known_error": "In our tests on 74 crystals, 83 quadrupole couplings of various elements lay typically 10% from the measured ones, and within 25% four times in five, though small ones can be far off."}, "notes": ["The gradients are for atoms at rest. Vzz is the tensor's principal value of largest size. A coupling is the size of eQVzz/h, for the isotope's tabulated quadrupole moment Q (Stone, IAEA, INDC(NDS)-0833, 2021). A site's number counts its element's sites in the structure's order."], "caution": "The crystal's structure or ground state is in some doubt; see the notes after the results.", "values": {"sites": {"V1": {"Vzz_1e21_V_per_m2": 2.62, "asymmetry": 0.57, "Vzz_axis": "towards a neighbouring C", "isotope": "51V", "quadrupole_coupling_size_MHz": 3.3, "highest_NQR_line_MHz": 0.682}, "V2": {"Vzz_1e21_V_per_m2": 3.26, "asymmetry": 0.21, "Vzz_axis": "at 13° to its shortest bond (to C)", "isotope": "51V", "quadrupole_coupling_size_MHz": 4.1, "highest_NQR_line_MHz": 0.875}, "V3": {"Vzz_1e21_V_per_m2": 3.58, "asymmetry": 0.16, "Vzz_axis": "towards a neighbouring C", "isotope": "51V", "quadrupole_coupling_size_MHz": 4.51, "highest_NQR_line_MHz": 0.963}, "C1": {"Vzz_1e21_V_per_m2": 0.64, "asymmetry": 0.1}, "C2": {"Vzz_1e21_V_per_m2": -1.33, "asymmetry": 0.2}, "C3": {"Vzz_1e21_V_per_m2": 0.74, "asymmetry": 0.05}, "C4": {"Vzz_1e21_V_per_m2": 0.52, "asymmetry": 0.22}, "C5": {"Vzz_1e21_V_per_m2": -0.33, "asymmetry": 0.02}}}, "structure": {"cell": {"a": 5.083, "c": 14.3}, "sites": [["V", "6c", 0.1357, 0.2475, 0.4094], ["V", "6c", 0.1108, 0.5843, 0.251], ["V", "6c", 0.4718, 0.2223, 0.2518], ["C", "3a", 0.1078, 0.8922, "1/3"], ["C", "3a", 0.4439, 0.5561, "1/3"], ["C", "3a", 0.7798, 0.2202, "1/3"], ["C", "3b", 0.446, 0.554, "5/6"], ["C", "3b", 0.7797, 0.2203, "5/6"]], "relaxed_in": "r²SCAN", "starting_structure": "a measured one from the Crystallography Open Database"}, "ground_state": {"method": "r²SCAN", "program": "dft", "energy_above_hull_meV_per_atom": 0, "magnetic_order": "none"}, "notes_on_the_results": {"notes": ["By Löwdin's projections, V1's d orbitals hold 3.84 electrons, and dxy + dx²−y² − (dxz + dyz)/2 − dz² is −0.09, with z along the axis of Vzz; V2's d orbitals hold 3.84 electrons, and dxy + dx²−y² − (dxz + dyz)/2 − dz² is −0.04, with z along the axis of Vzz; V3's d orbitals hold 3.84 electrons, and dxy + dx²−y² − (dxz + dyz)/2 − dz² is −0.03, with z along the axis of Vzz. These counts move charge from anions to cations, so they compare only between sites with like neighbours, and to about 0.03 electron. A positive imbalance makes Vzz more positive, but uneven p orbitals, which aren't counted, often outweigh it.", "At C1, C2, C3, C4 and C5, a coarser mesh of k-points may change the gradient by up to a quarter, or by 0.04 × 10²¹ V/m² where it is small.", "The remaining notes are on the crystal's structure and ground state.", "Learned potentials relaxed some other structures of this formula and put them higher, and DFT didn't calculate them, so one may still be lower."]}, "run_times": {"this_property": ["r²SCAN single point with electric field gradients, 2 runs (33 atoms): 14 s (192 k-points) and 16 s (324 k-points) on 16 vCPUs (AMD EPYC).", "r²SCAN single point (33 atoms, 324 k-points): 25 s on 16 vCPUs (AMD EPYC).", "Together these used 15 vCPU-minutes."]}}